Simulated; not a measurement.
{"formula": "Sr2NiRhO6", "space_group": "Fm-3m", "property": "electric field gradients and quadrupole couplings", "method": {"name": "r²SCAN+U (U = 2.4 eV on Ni)", "program": "our DFT code", "known_error": "In our tests on 74 crystals, none a known magnet or with a U, 83 quadrupole couplings lay typically 10% from the measured ones, but small ones can be far off, and in four salts with nearly degenerate d orbitals Fe's Mössbauer splittings were mostly 1.6 to 3 times too large."}, "notes": ["The gradients are for atoms at rest. Vzz is the tensor's principal value of largest size. A coupling is the size of eQVzz/h, for the isotope's tabulated quadrupole moment Q (Stone, IAEA, INDC(NDS)-0833, 2021).", "The gradient at Ni is less sure than the known error says. In our repeats of gradients over 0.3 × 10²¹ V/m² that passed our other checks, our DFT code's and VASP's sizes differed by over a quarter at 17 of 48 sites of Ni and 12 of 44 of Ir, against 4% of all others.", "The remaining notes are on the crystal's structure and ground state.", "r²SCAN+U can choose the wrong magnetic order, or give one to a crystal that really has none."], "caution": "The crystal's structure or ground state is in some doubt; see the notes after the results.", "structure": {"cell": {"a": 7.834}, "sites": [["Sr", "8c", 0.25, 0.25, 0.25], ["Ni", "4a", 0, 0, 0], ["Rh", "4b", 0.5, 0.5, 0.5], ["O", "24e", 0.2555, 0, 0]], "relaxed_in": "r²SCAN+U (U = 2.4 eV on Ni)", "starting_structure": "a calculated one from the Open Quantum Materials Database"}, "values": {"sites": {"Sr": {"Vzz_1e21_V_per_m2": 0.33, "asymmetry": 0.0, "isotope": "87Sr", "quadrupole_coupling_size_MHz": 2.4, "highest_NQR_line_MHz": 0.4}, "Ni": {"Vzz_1e21_V_per_m2": -0.079, "asymmetry": 0.0, "isotope": "61Ni", "quadrupole_coupling_size_MHz": 0.311, "highest_NQR_line_MHz": 0.156}, "Rh": {"Vzz_1e21_V_per_m2": 0.76, "asymmetry": 0.0}, "O": {"Vzz_1e21_V_per_m2": 10.8, "asymmetry": 0.0, "Vzz_axis": "along ⟨100⟩ (along its bonds to Ni and Rh)", "isotope": "17O", "quadrupole_coupling_size_MHz": 6.68, "highest_NQR_line_MHz": 2.0}}}, "ground_state": {"method": "r²SCAN+U", "program": "our DFT code", "energy_above_hull_meV_per_atom": 6, "magnetic_order": "antiferromagnetic"}, "notes_on_the_results": {"notes": ["Among the atoms of O, Vzz lies along 5 different directions.", "By Löwdin's projections, O's p orbital along the axis of Vzz holds 1.50 electrons, and the two across it 1.73 each on average. These counts move charge from anions to cations, so they compare only between sites with like neighbours, and to about 0.03 electron. In our tests such counts followed large changes of a gradient, but not always those of about 10%.", "The gradients are those of the magnetic state, whose order, uneven filling of the orbitals or slight distortion can give a site a gradient or an asymmetry that the structure's symmetry forbids. Where it makes a site's atoms differ, the largest is given. Vzz runs from +9.8 to +10.8 at O and from +0.23 to +0.33 at Sr. An NQR line leaves out the hyperfine field of that order, which would split it.", "The remaining notes are on the crystal's structure and ground state.", "In its magnetic order, a distortion strains the crystal by up to 0.3% and shifts atoms by up to 0.01 Å, which is averaged out in the structure that is given.", "The electrons with a U may settle in several states, and this is the lowest that a search found in this cell.", "The crystal has moments on Rh, which has no U, and in our tests on such compounds the gap in r²SCAN+U was typically a third of HSE06's.", "The ground state leaves out spin–orbit coupling, which is strong on Rh, and can change or remove the moments, and with them the order and any gap."]}, "run_times": {"this_property": ["Our DFT code, r²SCAN+U single point with electric field gradients (40 atoms, 128 k-points, spin-polarised): 69 s on 16 vCPUs (AMD EPYC).", "Our DFT code, r²SCAN+U single point (40 atoms, 128 k-points, spin-polarised): 96 s on 16 vCPUs (AMD EPYC).", "Together these used 44 vCPU-minutes."]}}